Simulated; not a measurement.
{"formula": "Ca6Sb2AsP", "space_group": "P2_1/c", "property": "point defect", "of": {"defect": "C on As's site"}, "method": {"name": "HSE06 supercell at one k-point, with the atoms held where r²SCAN+rVV10 left them after a search in PBEsol, and corrected for its size", "program": "VASP 6.6.1, with our DFT code for the band gap and the permittivities, and pydefect 0.10.1 for the correction"}, "notes": ["Charges from +1 to −1 were calculated, in a supercell of 60 atoms whose images lie 10.8 Å apart. There, at one mean-value k-point, away from Γ, VASP relaxed nine defect structures with PBEsol, and then, with r²SCAN+rVV10, the best at each charge that the defect held. A relaxation stops, often at its first step in the second functional, once it is predicted to gain under 4 meV more in the first or 8 meV in the second, and that gain is counted. One that runs out of steps may have up to 50 meV left. The size correction (after Kumagai and Oba) uses a static permittivity of 16 to 28 by axis.", "Each charge's spin was chosen at a k-point that splits degenerate levels, and in PBEsol unless another came close there, so a higher one may be the true one. Only the nearest neighbours are listed, so longer bonds may be left out.", "The remaining notes are on the crystal's structure and ground state.", "The gap in r²SCAN+rVV10 is typically 20 to 30% too narrow, by our tests."], "values": {"host_band_gap_eV": 1.69, "stable_charges": [1, 0, -1], "transition_levels": [{"charges": "+1/0", "above_valence_band_eV": 0.23, "below_conduction_band_eV": 1.46}, {"charges": "0/-1", "above_valence_band_eV": 0.83, "below_conduction_band_eV": 0.87}]}, "structure": {"cell": {"a": 7.446, "b": 7.862, "c": 12.933, "beta": 125.13}, "sites": [["Ca", "4e", 0.1357, 0.1926, 0.4413], ["Ca", "4e", 0.251, 0.6976, 0.4402], ["Ca", "4e", 0.3712, 0.0525, 0.2526], ["Sb", "4e", 0.2296, 0.0696, 0.7498], ["As", "2a", 0, 0, 0], ["P", "2d", 0.5, 0, 0.5]], "relaxed_in": "r²SCAN+rVV10", "starting_structure": "a calculated one from the Alexandria database"}, "ground_state": {"method": "r²SCAN+rVV10", "program": "our DFT code", "energy_above_hull_meV_per_atom": 13, "magnetic_order": "none"}, "notes_on_the_results": {"notes": ["VASP then ran HSE06 on four of the defect's structures and on the perfect cell, with the atoms held. Those are the states that were stable in r²SCAN or might become so, and the hybrid hasn't tested any other charge. The valence-band top is the perfect cell's highest level, moved by r²SCAN's step from its k-point to the true top, and the gap of 1.7 eV is HSE06's by our DFT code. These values leave out spin–orbit coupling, which narrows the ground state's gap by 0.07 eV.", "As the Fermi level rises through the gap, the defect's charge goes from +1 to 0, then −1. (+1/0) lies 0.23 eV above the valence-band top and 1.46 eV below the conduction-band bottom. (0/−1) lies 0.83 eV above the valence-band top and 0.87 eV below the conduction-band bottom.", "Counting from the valence-band top, the study from r²SCAN+rVV10's energies, in the same gap, has (+1/0) at 0.18 eV; (0/−1) at 0.80 eV.", "At a charge of −1, it has 6 Ca at 2.52 to 2.61 Å, where As had 6 Ca at 2.84 to 2.88 Å. At a charge of 0, with one unpaired electron and 73% of the atoms' spin on one C, it has 6 Ca at 2.55 to 2.71 Å, where As had 6 Ca at 2.84 to 2.88 Å. At a charge of +1, with two unpaired electrons and 74% of the atoms' spin on one C, it has 6 Ca at 2.65 to 2.76 Å, where As had 6 Ca at 2.84 to 2.88 Å."], "on_the_method": {"known_error": "Only two deep acceptors' levels were checked, which were 0.06 and 0.13 eV deeper than measured."}}, "run_times": {"this_property": ["Our DFT code, r²SCAN single point (20 atoms, 18 k-points): 20 s on 4 vCPUs (AMD EPYC).", "Our DFT code, r²SCAN single point (20 atoms, 72 k-points): 15 s on 16 vCPUs (AMD EPYC).", "Our DFT code, r²SCAN single point with band energies (20 atoms, 18 k-points, bands at 53 k-points): 15 s on 16 vCPUs (AMD EPYC).", "Our DFT code, r²SCAN single point with band energies (20 atoms, 18 k-points, bands at 5 k-points): 20 s on 4 vCPUs (AMD EPYC).", "Our DFT code, HSE06 single point (20 atoms, 24 k-points): 3.8 min on 32 vCPUs (AMD EPYC).", "Our DFT code, r²SCAN single point with band energies (20 atoms, 36 k-points, bands at 4 k-points): 11 s on 16 vCPUs (AMD EPYC).", "Our DFT code, r²SCAN DFPT Γ-point phonons, permittivity and Born charges with their ground state (20 atoms, 36 k-points, further k-points of its own for the field's response): 3.1 min on 16 vCPUs (Intel Xeon).", "pydefect, finite-size charge corrections, 17 runs: 2 to 4 s each on 4 vCPUs (AMD EPYC), summing to 54 s.", "Its runs, timed or not, include those on the perfect crystal, and the semilocal search for the defect's structures."]}}